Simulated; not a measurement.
{"formula": "Ru2TaSi", "space_group": "I4/mmm", "property": "relaxed structure and formation energy", "method": {"name": "r²SCAN", "program": "dft", "known_error": "On alloys and other crystals with few anions or none in our tests, it missed measured formation enthalpies by 0.05 eV per atom and volumes by 1.5% on average. Its competing phases and elements may have used any of our builds. Put on one zero, their energies agreed within 0.13 meV per atom in nine of ten, but about one magnetic run in fifty ended in another state."}, "notes": ["A learned potential took the relaxation's first steps, and DFT finished it. No distortion of lower symmetry was looked for, except any that an order of spins or orbitals brings, so the crystal may be unstable against one.", "The values with spin–orbit coupling rest on a further run, with no atom moved. All the others leave it out.", "The hull is built from a list of measured and predicted phases of these elements, in the same method. Most of those were relaxed by a learned potential and then loosely by DFT, which in a few left the potential's cell as it was.", "In our tests the cohesive energies of 22 transition metals missed by 0.4 eV per atom on average, and a compound carries its elements' errors in proportion.", "The states at the Fermi level are averaged over about 0.1 eV.", "The formation energy is relative to hcp Ru, bcc Ta and diamond Si."], "values": {"formation_energy_eV_per_atom": -0.559, "energy_above_hull_meV_per_atom": 42, "cohesive_energy_eV_per_atom": 6.86, "band_gap_eV": 0.0, "states_at_fermi_level_per_eV_per_atom": 0.37, "unenhanced_sommerfeld_coefficient_mJ_per_K2_per_mol_of_atoms": 0.88, "density_g_per_cm3": 12.03, "volume_Å3_per_atom": 14.18, "magnetic_order": "none", "formation_energy_with_spin_orbit_eV_per_atom": -0.561, "band_gap_with_spin_orbit_eV": 0.0, "states_at_fermi_level_with_spin_orbit_per_eV_per_atom": 0.38, "dimensions_of_bonding": 3, "is_polar": false, "nearest_neighbours_Å": {"Ru–Si": 2.65, "Ru–Ta": 2.65}, "neighbours": {"Ru": "4 Ta at 2.65 Å, 4 Si at 2.65 Å and 4 Ru at 2.92 Å", "Ta": "8 Ru at 2.65 Å and 4 Si at 2.92 Å", "Si": "8 Ru at 2.65 Å and 4 Ta at 2.92 Å"}, "lowest_mixture_of_other_formulas": [{"formula": "Ta2Ru5Si", "space_group": "Pbam", "share_of_atoms": 0.5, "formation_energy_eV_per_atom": -0.505, "structure_is_by_analogy": true}, {"formula": "TaRuSi", "space_group": "Pnma", "share_of_atoms": 0.375, "formation_energy_eV_per_atom": -0.709, "structure_is_by_analogy": true}, {"formula": "RuSi", "space_group": "P2_13", "share_of_atoms": 0.125, "formation_energy_eV_per_atom": -0.66, "structure_is_from": "the Materials Project"}], "energy_above_that_mixture_meV_per_atom": 42}, "structure": {"cell": {"a": 4.126, "c": 6.664}, "sites": [["Ru", "4d", 0, 0.5, 0.25], ["Ta", "2a", 0, 0, 0], ["Si", "2b", 0, 0, 0.5]], "relaxed_in": "r²SCAN", "before_relaxation": {"source": "a calculated one from the Open Quantum Materials Database", "space_group": "I4/mmm", "cell": {"a": 4.152, "c": 6.739}, "sites": [["Ru", "4d", 0, 0.5, 0.25], ["Ta", "2a", 0, 0, 0], ["Si", "2b", 0, 0, 0.5]]}}, "notes_on_the_results": {"notes": ["Another structure of this formula, one from the Materials Project in space group Fm-3m, lies 34 meV per atom above the crystal.", "The relaxed crystal is itself among the listed phases, one from OQMD.", "No lower state came from starting with parallel or opposed spins. The first, coarse run had moments, which died in the relaxation."]}, "run_times": {"relaxation_and_ground_state": ["The learned potential PET-MAD, first guess at the structure, which DFT may not use (4 atoms): 13 s on 4 vCPUs (AMD EPYC).", "r²SCAN single point, 10 runs: from 5 s (4 atoms, 600 k-points, light settings) to 19 s (8 atoms, 300 k-points, spin-polarised, light settings) on 4 vCPUs (AMD EPYC), summing to 1.7 min.", "r²SCAN relaxation, 2 runs (4 atoms, 9×9×9 k-mesh, spin-polarised, 5 steps): 17 to 19 s each on 4 vCPUs (AMD EPYC).", "r²SCAN relaxation (4 atoms, 3,888 k-points, 4 steps): 10 s on 16 vCPUs (AMD EPYC).", "r²SCAN single point with band energies (4 atoms, 800 k-points, bands at 336 k-points): 11 s on 4 vCPUs (AMD EPYC).", "r²SCAN single point with density of states (4 atoms, 14×14×14 k-mesh): 13 s on 4 vCPUs (AMD EPYC).", "r²SCAN+SOC single point with density of states (4 atoms, 14×14×14 k-mesh): 17 s on 16 vCPUs (AMD EPYC).", "Together these used 19 vCPU-minutes."]}}